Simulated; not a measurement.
{"formula": "Ba3ZnSb2O9", "space_group": "P6_3/mmc", "property": "the electronic and static permittivities, Born charges and optical vibrations at Γ", "method": {"name": "the dielectric response, starting from the crystal as relaxed in r²SCAN0", "program": "our DFT code", "run_in": "r²SCAN0", "by_quantity": ["birefringence: r²SCAN0, of the electrons alone, at long wavelengths; in size", "refractive index: r²SCAN0, of the electrons alone, at long wavelengths"], "in_general": "Perturbation theory gives the electronic permittivity and, except in most magnets, the Born charges. Where it can't take the ground state's functional, another stands in. Harmonic vibrations give the ions' part. Against measurements, r²SCAN's electronic permittivity was typically 5% off (HSE06's 2%), at worst 31% high or 66% low, and the top frequency 3%. Across 120 crystals, r²SCAN's static permittivity was typically 4% off below 20, and 21% above. Our DFT code gives the electrons' response and force constants. A repeat uses VASP. Our own scripts take slopes where runs give only forces or Berry phases, impose symmetry and sum rules, find the modes, and apply Gonze and Lee's formulas.", "caveats": ["Our DFT code calculated the response to a field and the vibrations at Γ by perturbation theory in r²SCAN0, for the relaxed crystal. The force constants come from a coarser k-mesh than usual, and are corrected by the change that r²SCAN shows between the two. The field's k-mesh was a little too coarse. So the response is corrected by two thirds of the change that r²SCAN shows from that mesh to a converged one, since HSE06's electronic permittivity changed by about that share in our tests.", "Those differ slightly, which adds to the error of any difference between the runs, and can by itself fail a check."]}, "structure": {"cell": {"a": 5.833, "c": 14.389}, "sites": [["Ba", "2b", 0, 0, 0.25], ["Ba", "4f", "1/3", "2/3", 0.088], ["Zn", "2a", 0, 0, 0], ["Sb", "4f", "1/3", "2/3", 0.6518], ["O", "6h", 0.5198, 0.0396, 0.25], ["O", "12k", 0.1702, 0.3404, 0.5844]], "relaxed_in": "r²SCAN0", "starting_structure": "a measured one from the Crystallography Open Database"}, "values": {"electronic_permittivity": 3.58, "static_permittivity": 18.1, "refractive_index": 1.891, "birefringence": 0.027, "lowest_optical_vibration_at_Γ_in_cm⁻¹": 50, "highest_vibration_at_Γ_without_the_longitudinal_shift_in_cm⁻¹": 802, "highest_vibration_at_Γ_with_the_longitudinal_shift_in_cm⁻¹": 802}, "notes_on_the_results": {"notes": ["Our DFT code calculated the response to a field and the vibrations at Γ by perturbation theory in r²SCAN0, for the relaxed crystal. The force constants come from a coarser k-mesh than usual, and are corrected by the change that r²SCAN shows between the two. The field's k-mesh was a little too coarse. So the response is corrected by two thirds of the change that r²SCAN shows from that mesh to a converged one, since HSE06's electronic permittivity changed by about that share in our tests. Uncorrected, its mean is 3.55.", "Electronic permittivity ε∞, with the ions held: 3.54 in the plane of a and b and 3.65 along c, with a mean of 3.58. Well below the gap and above the vibrations, the mean gives a refractive index of 1.891, and the birefringence is 0.027, with the higher index for a field along c.", "Born charges in e, as means over directions: Ba1 +2.70, Ba2 +2.77, Zn +2.79, Sb +4.24 (principal values +3.94, +3.94 and +4.84), O1 −2.13 (principal values −2.50, −2.10 and −1.78), O2 −2.19 (principal values −2.80, −1.89 and −1.88).", "Static permittivity, with the ions free and the cell held: 16.8 in the plane of a and b and 20.6 along c, with a mean of 18.1. Of the 14.5 that the ions add to the mean, 4.03 comes from the vibration at 124 cm⁻¹ (kinetic energy 53% Ba, 20% Sb and 19% O), 3.20 from that at 100 cm⁻¹ (52% Ba, 26% Sb and 20% O) and 2.06 from that at 179 cm⁻¹ (80% Zn). The polar vibrations' mean frequency, weighted by what each adds and taken over inverse squares, is 136 cm⁻¹.", "Optical vibrations at Γ, without the longitudinal shift, run from 50 to 802 cm⁻¹, and number 87. The lowest one's kinetic energy is 52% Ba, 29% Sb and 19% O, and the highest one's 95% O. With the field that a long polar wave brings, the polar vibrations reach 772 cm⁻¹ at most, so the highest frequency is still the 802 of one that isn't polar."]}, "run_times": {"this_calculation": ["Our DFT code, r²SCAN0 DFPT Γ-point phonons with their ground state (30 atoms, 18 k-points): 18 min on 32 vCPUs (AMD EPYC).", "Our DFT code, r²SCAN DFPT Γ-point phonons with their ground state, 2 runs (30 atoms): 41 s (18 k-points) and 71 s (32 k-points) on 16 vCPUs (AMD EPYC).", "Our DFT code, r²SCAN0 single point (30 atoms, 9 k-points): 12 s on 16 vCPUs (AMD EPYC).", "Our DFT code, r²SCAN0 DFPT permittivity and Born charges with their ground state (30 atoms, 9 k-points): 3.6 min on 16 vCPUs (AMD EPYC).", "Our DFT code, r²SCAN DFPT permittivity and Born charges with their ground state (30 atoms, 9 k-points): 1.7 min on 16 vCPUs (Intel Xeon).", "Our DFT code, r²SCAN DFPT permittivity and Born charges with their ground state (30 atoms, 32 k-points, 32-point k-mesh for the density and further k-points of its own for the field's response): 19 s on 16 vCPUs (AMD EPYC).", "Together these used 12 vCPU-hours."]}}